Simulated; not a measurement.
{"formula": "GdAuAs2", "space_group": "Pnma", "property": "orbital make-up of the electronic states", "method": {"name": "r²SCAN, with Löwdin's projections of the states", "program": "our DFT code", "known_error": "In our tests on 61 crystals, our DFT code and VASP agreed within 0.05 eV on a centre and 1 point on a share nine times in ten, but another choice of orbitals often changes a share by 10 to 60% of itself, and typically moves a centre by 0.1 eV, or by 0.3 for an early metal's d and 0.7 for a metal's p."}, "notes": ["Our DFT code projects the states on free atoms' orbitals, made orthogonal by Löwdin's method, and our own script averages over energy, so counts and shares are approximate.", "A shell's centre is the mean energy of the middle 80% of its filled states, over all its element's atoms, and its marks are the means around their 10% and 90% points. Its count includes its share of the bonds, so a formally empty shell has one too.", "r²SCAN puts Gd's filled 4f states about 3 eV too high, and its empty ones too low.", "Energies are from the Fermi level, and states are counted down to −12 eV, or −17 for Gd 5d, As 4s and As 4p. A shell may have gaps between its marks, so its centre is a mean and needn't be a level. Weight in a distant band can pull a mark far out, and the centre too.", "Densities of states are of both spins, and are converged to about 5%, except beside narrow peaks and in dips. Those at the Fermi level are averaged over about 0.1 eV, so beside a steep edge they take in its tail.", "The rest of the states lies in shells that aren't named, such as most elements' outer s, or in no orbital, as between the atoms. Most metals' empty p shells aren't projected on, so their neighbours' counts and shares take in part of that weight.", "The d shell of Gd is wide enough to take in part of the neighbours' states, so its weight in the filled states and at the Fermi level can be too high.", "These states are calculated without spin–orbit coupling, which would split Au 5d and Gd 4f.", "The remaining notes are on the crystal's structure and ground state.", "r²SCAN can choose the wrong magnetic order in a metal."], "values": {"filled_shells": {"Gd 5d": {"electrons_per_atom": 2.1, "centre_eV": null, "lower_mark_eV": null, "upper_mark_eV": -0.8}, "Gd 4f": {"electrons_per_atom": 7.1, "centre_eV": -5.3, "lower_mark_eV": -5.4, "upper_mark_eV": -5.2}, "Au 5d": {"electrons_per_atom": 9.7, "centre_eV": -4.56, "lower_mark_eV": -6.1, "upper_mark_eV": -2.4}, "As 4s": {"electrons_per_atom": 1.6, "centre_eV": -10.97, "lower_mark_eV": -12.9, "upper_mark_eV": -6.0}, "As 4p": {"electrons_per_atom": 3.6, "centre_eV": -3.12, "lower_mark_eV": -6.3, "upper_mark_eV": -0.8}}, "states_at_the_fermi_level_per_eV_per_atom": 0.1, "mean_states_per_eV_per_atom_in_ranges_from_the_fermi_level": {"−1.5 to 0 eV": 0.5, "−0.3 to 0 eV": 0.14, "0 to 0.3 eV": 0.11, "0 to 1.5 eV": 0.28}, "shares_at_the_fermi_level_percent": {"As 4p": 59, "Gd 5d": 18, "Au 5d": 8, "As 4s": 5, "Gd 4f": 5, "the rest": 5}, "states_at_the_fermi_level_per_eV_per_atom_of_its_element": {"Gd 5d": 0.073, "Gd 4f": 0.021, "Au 5d": 0.033, "As 4s": 0.01, "As 4p": 0.12}}, "structure": {"cell": {"a": 20.708, "b": 3.992, "c": 4.069}, "sites": [["Gd", "4c", 0.116, 0.25, 0.2266], ["Au", "4c", 0.2435, 0.25, 0.6637], ["As", "4c", 0.0023, 0.25, 0.6995], ["As", "4c", 0.3443, 0.25, 0.2348]], "relaxed_in": "r²SCAN", "starting_structure": "a calculated one from the Materials Project"}, "ground_state": {"method": "r²SCAN", "program": "our DFT code", "energy_above_hull_meV_per_atom": 68, "magnetic_order": "antiferromagnetic"}, "notes_on_the_results": {"notes": ["Part of Gd 5d lies far down, among the s bands, which pull its lower mark down to −10.0 eV, and can pull its centre too, which comes out at −3.25 eV, so neither is given as a value.", "Within 1.5 eV of the Fermi level the density of states, per eV and atom and averaged over about 0.1 eV, is highest (0.92) at the upper end of that range. Within 1.5 eV of the Fermi level it is lowest (0.094) at +0.05 eV.", "The remaining notes are on the crystal's structure and ground state.", "The crystal's relaxation began in space group Cmce with 16 atoms in the primitive cell, and didn't keep that symmetry."]}, "run_times": {"this_property": ["Our DFT code, r²SCAN single point with density of states (32 atoms, 135 k-points, 544-point k-mesh for the density of states, spin-polarised): 20 min on 16 vCPUs (AMD EPYC)."]}}